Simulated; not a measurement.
{"formula": "Mg3ZnAl3Ge2", "space_group": "P-62m", "property": "Bader charges", "method": {"name": "r²SCAN, with Bader's analysis of the density", "program": "our DFT code", "known_error": "In our tests on over 100 crystals, our DFT code's and VASP's mean charges of an element differed by 0.01 e in the median, and by about 0.3 e at most, in perchlorates, where our DFT code's match a calculation with all the electrons."}, "notes": ["A Bader charge is not an oxidation state: in a salt it's usually smaller, and in an alloy it also counts how the atoms share the space.", "Our own script averages the atoms' charges, and gives any maximum of the density on a bond between two like atoms of a non-metal or metalloid to those atoms.", "Electrons between the atoms, as in an electride, count as an atom's unless the density has a maximum there."], "values": {"mean_charges_e": {"Mg": 1.59, "Zn": -2.24, "Al": 0.94, "Ge": -2.67}, "mean_basin_volumes_Å3": {"Mg": 6.6, "Zn": 28.0, "Al": 13.5, "Ge": 36.2}}, "structure": {"cell": {"a": 6.728, "c": 4.099}, "sites": [["Mg", "3f", 0.4089, 0, 0], ["Zn", "1a", 0, 0, 0], ["Al", "3g", 0.7555, 0, 0.5], ["Ge", "2d", "1/3", "2/3", 0.5]], "relaxed_in": "r²SCAN", "starting_structure": "a calculated one from the Alexandria database"}, "ground_state": {"method": "r²SCAN", "program": "our DFT code", "energy_above_hull_meV_per_atom": 57, "magnetic_order": "none"}, "run_times": {"this_property": ["Our DFT code, r²SCAN single point with Bader charges (9 atoms, 768 k-points): 26 s on 4 vCPUs (AMD EPYC)."]}}